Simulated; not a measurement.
{"formula": "Y12Ni6Ag", "space_group": "Im-3", "property": "Bader charges", "method": {"name": "r²SCAN, with Bader's analysis of the density", "program": "our DFT code", "known_error": "In our tests on over 100 crystals, our DFT code's and VASP's mean charges of an element differed by 0.01 e in the median, and by about 0.3 e at most, in perchlorates, where our DFT code's match a calculation with all the electrons."}, "notes": ["A Bader charge is not an oxidation state: in a salt it's usually smaller, and in an alloy it also counts how the atoms share the space.", "Our own script averages the atoms' charges, and gives any maximum of the density on a bond between two like atoms of a non-metal or metalloid to those atoms.", "Electrons between the atoms, as in an electride, count as an atom's unless the density has a maximum there.", "The remaining notes are on the crystal's structure and ground state.", "r²SCAN can give a metal moments that are too large, or that the real one lacks, and can choose the wrong order."], "structure": {"cell": {"a": 9.703}, "sites": [["Y", "24g", 0, 0.1873, 0.3038], ["Ni", "12e", 0.1221, 0, 0.5], ["Ag", "2a", 0, 0, 0]], "relaxed_in": "r²SCAN", "starting_structure": "a calculated one from the Alexandria database"}, "values": {"mean_charges_e": {"Y": 1.22, "Ni": -1.85, "Ag": -2.21}, "mean_basin_volumes_Å3": {"Y": 20.4, "Ni": 25.9, "Ag": 42.5}, "electrons_outside_the_atoms_per_formula_unit": 1.32}, "ground_state": {"method": "r²SCAN", "program": "our DFT code", "energy_above_hull_meV_per_atom": 15, "magnetic_order": "ferromagnetic"}, "notes_on_the_results": {"notes": ["The density has maxima away from the nuclei, whose 1.32 electrons per formula unit belong to no atom.", "The basins leave out 3% of the cell, where the density is under 0.001 electrons per bohr³ or belongs to no atom."]}, "run_times": {"this_property": ["Our DFT code, r²SCAN single point with Bader charges, 2 runs (19 atoms, 6×6×6 k-mesh, spin-polarised): 93 s to 2.2 min each on 16 vCPUs (Intel Xeon)."]}}